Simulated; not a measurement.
{"formula": "Zn5Se4S", "space_group": "R3m", "property": "point defect", "of": {"defect": "Se on S's site"}, "method": {"name": "DD-RSH-CAM supercell at one k-point, with the atoms held where r²SCAN left them after a search in PBEsol, and corrected for its size", "program": "VASP 6.6.1, with our DFT code for the band gap and the permittivities, and pydefect 0.10.1 for the correction", "known_error": "This sort of defect wasn't checked systematically, but donors' levels deeper than 0.1 eV were 0.4 eV from measured ones on average, and anion vacancies' 0.2 eV."}, "notes": ["Charges from +2 to −2 were calculated, in a supercell of 70 atoms whose images lie 10.5 Å apart. There, at one mean-value k-point, away from Γ, VASP relaxed 13 defect structures with PBEsol, and then, with r²SCAN, the best at each charge that the defect held. A relaxation stops, often at its first step in the second functional, once it is predicted to gain under 4 meV more in the first or 8 meV in the second, and that gain is counted. One that runs out of steps may have up to 50 meV left. The size correction (after Kumagai and Oba) uses a static permittivity of 9.3 to 9.4 by axis.", "An electron that might trap itself beside it wasn't sought. Only the nearest neighbours are listed, so longer bonds may be left out.", "The remaining notes are on the crystal's structure and ground state.", "The gap in r²SCAN is typically 20 to 30% too narrow, by our tests."], "values": {"host_band_gap_eV": 3.08, "stable_charges": [0], "transition_levels": []}, "structure": {"cell": {"a": 3.967, "c": 48.6}, "sites": [["Zn", "3a", 0, 0, 0], ["Zn", "3a", 0, 0, 0.1978], ["Zn", "3a", 0, 0, 0.3956], ["Zn", "3a", 0, 0, 0.5988], ["Zn", "3a", 0, 0, 0.7968], ["Se", "3a", 0, 0, 0.1474], ["Se", "3a", 0, 0, 0.5484], ["Se", "3a", 0, 0, 0.7464], ["Se", "3a", 0, 0, 0.9495], ["S", "3a", 0, 0, 0.3476]], "relaxed_in": "r²SCAN", "starting_structure": "a calculated one from the Materials Project"}, "ground_state": {"method": "r²SCAN", "program": "our DFT code", "energy_above_hull_meV_per_atom": 8, "magnetic_order": "none"}, "repeats": [{"of": "the study of a defect in DD-RSH-CAM", "report": ["Our DFT code repeated one DD-RSH-CAM run for each charge that counts, on the structure that was picked from VASP's runs, with its own PAW files. Counting from the valence-band top, it has no level in the gap. VASP's values are in brackets. The gap, the step from the supercell's k-point to the true valence-band top and the permittivity weren't repeated. Our DFT code's orbitals weren't examined, so VASP's runs decide which states count.", "VASP finds no donor level, and the states that our DFT code repeated give none. VASP finds no acceptor level, and the states that our DFT code repeated give none."], "run_times": {"this_calculation": ["Our DFT code, DD-RSH-CAM single point, 2 runs (70 atoms, 1 k-point): 10 to 12 min each on 16 vCPUs (AMD EPYC).", "Our DFT code, r²SCAN single point with band energies (10 atoms, 100 k-points, bands at 26 k-points): 17 s on 4 vCPUs (AMD EPYC).", "Together these used 6.0 vCPU-hours."]}}], "notes_on_the_results": {"notes": ["VASP then ran DD-RSH-CAM on one of the defect's structures and on the perfect cell, with the atoms held. Those are the states that were stable in r²SCAN or might become so, and the hybrid hasn't tested any other charge. The valence-band top is the perfect cell's highest level, moved by r²SCAN's step from its k-point to the true top, and the gap of 3.1 eV is DD-RSH-CAM's by our DFT code. DD-RSH-CAM's share of exact exchange falls from 100% at short range to 16% at long range, which is the inverse of the crystal's electronic permittivity, and is half way between at 0.4 Å.", "The defect is neutral at every Fermi level, with no level found in the gap. No positive state was found to be stable in the gap. No negative state was found to be stable in the gap.", "Counting from the valence-band top, the study from r²SCAN's energies, in HSE06's gap of 2.5 eV, has no level in the gap.", "At a charge of 0, it has 4 Zn at 2.43 to 2.48 Å, where S had 4 Zn at 2.33 to 2.39 Å."]}, "run_times": {"this_property": ["Our DFT code, r²SCAN DFPT permittivity and Born charges with their ground state (10 atoms, 100 k-points, further k-points of its own for the field's response): 42 s on 16 vCPUs (AMD EPYC).", "Our DFT code, RPA@r²SCAN dielectric matrix at one q-point with its ground state (10 atoms, 4 k-points, 921 empty bands, 150 eV screening cutoff): 14 s on 16 vCPUs (AMD EPYC).", "Our DFT code, DD-RSH-CAM single point (10 atoms, 49 k-points): 46 s on 16 vCPUs (AMD EPYC).", "Our DFT code, r²SCAN single point (10 atoms, 49 k-points): 9 s on 4 vCPUs (AMD EPYC).", "Our DFT code, HSE06 single point (10 atoms, 49 k-points): 25 s on 16 vCPUs (AMD EPYC).", "Our DFT code, r²SCAN single point with band energies (10 atoms, 100 k-points, bands at 4 k-points): 13 s on 4 vCPUs (AMD EPYC).", "Our DFT code, r²SCAN DFPT Γ-point phonons, permittivity and Born charges with their ground state (10 atoms, 100 k-points, further k-points of its own for the field's response): 76 s on 16 vCPUs (AMD EPYC).", "pydefect, finite-size charge corrections, 12 runs: 2 to 3 s each on 4 vCPUs (AMD EPYC), summing to 26 s.", "Its runs, timed or not, include those on the perfect crystal, and the semilocal search for the defect's structures."]}}